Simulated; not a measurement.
{"formula": "AsP5", "space_group": "Cm", "property": "point defect", "of": {"defect": "S on P's site", "site": ["P", "2a", 0.2589, 0, 0.1387]}, "method": {"name": "HSE06 supercell at one k-point, with the atoms held where r²SCAN+rVV10 left them after a search in PBEsol, and corrected for its size", "program": "VASP 6.6.1, with our DFT code for the band gap and the permittivities, our DFT code for the step to the valence-band top, and pydefect 0.10.1 for the correction", "known_error": "Twenty donors' levels were 0.13 eV from measured ones on average, but the eight deeper than 0.1 eV were 0.3 off and the worst 1.2. Any check of this hybrid's levels against measurement, here or in the notes, used r²SCAN's step from the supercell's highest filled level to the valence-band top. None was repeated with the hybrid's own step, which is used here. That step is calculated in our DFT code, and is taken to be the same in VASP."}, "notes": ["Only the nearest neighbours are listed, so longer bonds may be left out."], "caution": "Some of these results are doubtful; see the notes after them.", "structure": {"cell": {"a": 10.765, "b": 3.351, "c": 8.118, "beta": 121.87}, "sites": [["As", "2a", 0, 0, 0], ["P", "2a", 0.0369, 0, 0.4886], ["P", "2a", 0.2589, 0, 0.1387], ["P", "2a", 0.4263, 0, 0.7675], ["P", "2a", 0.6025, 0, 0.701], ["P", "2a", 0.7919, 0, 0.3449]], "relaxed_in": "r²SCAN+rVV10", "starting_structure": "a calculated one from the Alexandria database"}, "values": {"host_band_gap_eV": 0.77, "stable_charges": [1, 0, -1], "transition_levels": [{"charges": "+1/0", "above_valence_band_eV": 0.07, "below_conduction_band_eV": 0.7}, {"charges": "0/-1", "above_valence_band_eV": 0.51, "below_conduction_band_eV": 0.26}]}, "ground_state": {"method": "r²SCAN+rVV10", "program": "our DFT code", "energy_above_hull_meV_per_atom": 30, "magnetic_order": "none"}, "notes_on_the_results": {"notes": ["Charges from +1 to −1 were calculated, in a supercell of 48 atoms whose images lie 10.5 Å apart. There, at one mean-value k-point, away from Γ, VASP relaxed eleven defect structures with PBEsol, and then, with r²SCAN+rVV10, the best at each charge that the defect held. A relaxation stops, often at its first step in the second functional, once it is predicted to gain under 4 meV more in the first or 8 meV in the second, and that gain is counted. One that runs out of steps may have up to 50 meV left. The size correction (after Kumagai and Oba) uses a static permittivity of 8.3 to 12.9 by axis, from our DFT code's perturbation theory with r²SCAN. That functional gives this crystal a direct gap of only 0.41 eV, so the permittivity is a rough one, from a coarse k-mesh that avoids the points of high symmetry. Of three sites it is on the one that is lowest at a charge of +1, by 0.19 and 0.24 eV in PBEsol. Its other charges were started only there, and on another site its levels may differ. Of the five sites that P has, only three were calculated.", "VASP then ran HSE06 on three of the defect's structures and on the perfect cell, with the atoms held. Those are the states that were stable in r²SCAN or might become so, and the hybrid hasn't tested any other charge. The valence-band top is the perfect cell's highest level, moved by HSE06's own step from its k-point to the true top, and the gap of 0.8 eV is HSE06's by our DFT code. The step from the perfect cell's highest filled level to the valence-band top is 0.41 eV, by two HSE06 runs in our DFT code on r²SCAN+rVV10's structures: the perfect supercell at its one k-point, and the crystal's own cell on a k-mesh. Having only one k-point shifts that level, usually downwards through the exact exchange, and counting the step from it cancels that error.", "As the Fermi level rises through the gap, the defect's charge goes from +1 to 0, then −1. (+1/0) lies 0.07 eV above the valence-band top and 0.70 eV below the conduction-band bottom. (0/−1) lies 0.51 eV above the valence-band top and 0.26 eV below the conduction-band bottom.", "Counting from the valence-band top, the study from r²SCAN+rVV10's energies, in the same gap, has (+1/0) at 0.05 eV; (0/−1) at 0.54 eV.", "At a charge of +1, it has 2 P at 2.23 Å and 1 As at 2.55 Å, where P had 2 P at 2.26 Å and 1 As at 2.39 Å. At a charge of 0, with one unpaired electron and 59% of the atoms' spin on one As, it has 2 P at 2.18 Å, where P had 2 P at 2.26 Å and 1 As at 2.39 Å (of which 1 As is now 3.10 Å away), and lies 0.3 Å off the site. At a charge of −1, it has 1 P at 2.14 Å and 1 As at 2.34 Å, where P had 2 P at 2.26 Å and 1 As at 2.39 Å (of which 1 P is now 3.24 Å away), and lies 0.5 Å off the site.", "The level (+1/0) lies so near the valence-band top that the charge +1 may not be stable.", "The remaining notes are on the crystal's structure and ground state.", "In r²SCAN+rVV10, a gap as narrow as this crystal's is often half the real one, or less."]}, "run_times": {"this_property": ["Our DFT code, r²SCAN single point, 2 runs (6 atoms): 6 s (81 k-points) and 12 s (300 k-points) on 4 vCPUs (AMD EPYC).", "Our DFT code, r²SCAN single point with band energies (6 atoms, 200 k-points, bands at 285 k-points): 12 s on 16 vCPUs (AMD EPYC).", "Our DFT code, r²SCAN single point with band energies (6 atoms, 200 k-points, bands at 16 k-points): 11 s on 4 vCPUs (AMD EPYC).", "Our DFT code, HSE06 single point with band energies (6 atoms, 135 k-points, bands at 5 k-points): 1.9 min on 16 vCPUs (Intel Xeon).", "Our DFT code, r²SCAN single point with band energies (6 atoms, 144 k-points, bands at 4 k-points): 5 s on 4 vCPUs (AMD EPYC).", "Our DFT code, r²SCAN DFPT permittivity and Born charges with their ground state (6 atoms, 81 k-points): 38 s on 16 vCPUs (AMD EPYC).", "Our DFT code, r²SCAN DFPT Γ-point phonons with their ground state (6 atoms, 81 k-points): 2.4 min on 16 vCPUs (AMD EPYC).", "pydefect, finite-size charge corrections, 12 runs: 2 to 3 s each on 4 vCPUs (AMD EPYC), summing to 32 s.", "Our DFT code, HSE06 single point of the perfect supercell for the step to the valence-band top (48 atoms, 1 k-point): 6 s on 16 vCPUs (Intel Xeon).", "Our DFT code, HSE06 single point with band edges for the step to the valence-band top (6 atoms, 160 k-points): 7 s on 16 vCPUs (Intel Xeon).", "Its runs, timed or not, include those on the perfect crystal, and the semilocal search for the defect's structures."]}}